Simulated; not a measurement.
{"formula": "Ca2PdRuO6", "space_group": "C2/m", "property": "magnetic ordering temperature, exchange couplings and magnons", "method": {"name": "r²SCAN linear response, with a classical Monte Carlo", "program": "The DFT code and UppASD 6.0.2"}, "notes": ["These values belong to the calculated collinear order, which may well not be the real one, and another order would have others.", "The spins are turned slightly, with all the electrons free to relax, and the energy is mapped on E = −Σ J e·e over pairs of unit vectors, so a positive J favours parallel spins.", "The Curie–Weiss temperature is much rougher than an ordering temperature, and can have the wrong sign where couplings compete.", "A coupling's neighbours are the number of such pairs that an atom of its first site has, on average.", "An element's sites are numbered as they come in the structure.", "The remaining notes are on the crystal's structure and ground state.", "Without a U, r²SCAN can turn an insulating oxide or halide with moments into a metal.", "r²SCAN can give a metal moments that are too large, or that the real one lacks, and can choose the wrong order."], "caution": "Some of these results are doubtful; see the notes after them.", "values": {"curie_temperature_K": 125, "mean_field_temperature_K": 201, "curie_weiss_temperature_K": -38, "model_keeps_the_order": true, "magnon_bandwidth_meV": 420, "mean_spins_with_what_they_induce_μB": {"Pd": 0.26, "Ru": 2.26}, "chief_couplings": [{"pair": "Pd–Ru", "distance_Å": 3.85, "neighbours": 2, "spins": "opposed", "J_meV": -8.1}, {"pair": "Pd–Ru", "distance_Å": 3.89, "neighbours": 4, "spins": "opposed", "J_meV": -9.9}, {"pair": "Ru–Ru", "distance_Å": 5.44, "neighbours": 4, "spins": "parallel", "J_meV": 0.7}, {"pair": "Ru–Ru", "distance_Å": 5.51, "neighbours": 4, "spins": "parallel", "J_meV": -1.7}, {"pair": "Ru–Ru", "distance_Å": 5.54, "neighbours": 2, "spins": "parallel", "J_meV": 1.0}, {"pair": "Ru–Ru", "distance_Å": 7.77, "neighbours": 4, "spins": "parallel", "J_meV": 2.0}]}, "structure": {"cell": {"a": 9.406, "b": 5.451, "c": 5.539, "beta": 124.98}, "sites": [["Ca", "4i", 0.2487, 0, 0.7309], ["Pd", "2a", 0, 0, 0], ["Ru", "2d", 0, 0.5, 0.5], ["O", "4i", 0.2573, 0, 0.149], ["O", "8j", 0.0632, 0.2527, 0.3227]], "relaxed_in": "r²SCAN", "starting_structure": "a calculated one from the Alexandria database"}, "ground_state": {"method": "r²SCAN", "program": "dft", "energy_above_hull_meV_per_atom": 65, "magnetic_order": "ferrimagnetic"}, "notes_on_the_results": {"notes": ["An oxide or a halide without a gap is often a false metal, whose couplings can be far from the real crystal's.", "In this calculation it is a metal. The moments on O1 (0.10 μB) and O2 (0.10 μB) count as induced, and not as spins. Induced moments are by Hirshfeld's partitioning.", "All of one atom's couplings add up to: Pd +51.2, Ru +52.9 meV. In such a sum each counts as positive where it favours this order. The model fades them out between 12 and 24 Å, and each sum is of the faded ones, though the chief couplings are given whole. In the model, parallel spins lie 51 meV per spin above this order, with the structure held.", "This order isn't quite stable in the model, but cooling it in UppASD finds nothing that is lower by a thousandth of its energy.", "In one direction its order has next to no stiffness, since its layers or chains are hardly coupled or since couplings cancel, and a lone layer or chain of such spins never quite orders. So the Monte Carlo's figure is only an estimate: the temperature at which the order spreads across the finite sample that was simulated, or across one of its layers. Whether and where the real crystal orders would depend on its anisotropy and on quantum fluctuations, which are left out. In a ferrimagnet the Curie–Weiss temperature describes only the susceptibility far above the transition, and says little about the transition itself.", "The magnons are from linear spin-wave theory without anisotropy, and some spins twist almost freely, at least in one direction, so no stiffness is given for the long waves. The higher magnons would be broadened by the electrons' spin flips.", "The response is on a k-mesh of 729 points, with a smearing of 0.1 eV.", "A metal's distant couplings converge slowly. In our test on 142 metals of up to 16 atoms, by the force theorem, a k-mesh 1.5 times as fine, with the couplings faded out by 36 Å, changed the mean-field temperature by a median 1%. It changed those stiffnesses and magnon speeds that we would give as values by a median 3%, and one in ten by over 14%, and it reversed the order's stability against small turns in 9 of the metals.", "The remaining notes are on the crystal's structure and ground state.", "The ground state leaves out spin–orbit coupling, which is strong on Ru, and can change or remove the moments, and with them the order and any gap."]}, "run_times": {"this_property": ["r²SCAN single point (10 atoms, 5×5×5 k-mesh, spin-polarised, light settings): 12 s on 4 vCPUs (AMD EPYC).", "r²SCAN single point with exchange couplings (10 atoms, 9×9×9 k-mesh, spin-polarised): 6.4 min on 8 vCPUs (Intel Xeon).", "UppASD, classical Heisenberg Monte Carlo temperature scan with the model's ground state and spin waves (2 spins and 1,004 couplings per cell, supercells of some thousands of spins): 11 min on 2 vCPUs (AMD EPYC).", "Together these used 75 vCPU-minutes."]}}